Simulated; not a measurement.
{"formula": "CaY2ScAs4", "space_group": "P2/m", "property": "relaxed structure and formation energy", "method": {"name": "r²SCAN", "program": "dft", "known_error": "On compounds other than oxides and halides in our tests, it missed measured formation enthalpies by 0.06 eV per atom and volumes by 1.6% on average. Its competing phases and elements may have used any of our builds. Put on one zero, their energies agreed within 0.13 meV per atom in nine of ten, but about one magnetic run in fifty ended in another state."}, "notes": ["A learned potential took the relaxation's first steps, and DFT finished it. No distortion of lower symmetry was looked for, except any that an order of spins or orbitals brings, so the crystal may be unstable against one.", "The hull is built from a list of measured and predicted phases of these elements, in the same method. Most of those were relaxed by a learned potential and then loosely by DFT, which in a few left the potential's cell as it was.", "In our tests the cohesive energies of 22 transition metals missed by 0.4 eV per atom on average, and a compound carries its elements' errors in proportion.", "The states at the Fermi level are averaged over about 0.1 eV.", "A label such as Y1 counts that element's sites, in the structure's order.", "Our list of phases has no other structure of this formula, so none was compared."], "values": {"formation_energy_eV_per_atom": -1.541, "energy_above_hull_meV_per_atom": 87, "cohesive_energy_eV_per_atom": 4.77, "band_gap_eV": 0.0, "states_at_fermi_level_per_eV_per_atom": 0.35, "unenhanced_sommerfeld_coefficient_mJ_per_K2_per_mol_of_atoms": 0.81, "density_g_per_cm3": 4.87, "volume_Å3_per_atom": 24.0, "magnetic_order": "none", "dimensions_of_bonding": 3, "is_polar": false, "nearest_neighbours_Å": {"Sc–As": 2.82, "Y–As": 2.86, "Ca–As": 2.91}, "neighbours": {"Ca": "6 As (2 at 2.91 and 4 at 2.92 Å) [CaAs₆ octahedron]", "Y1": "6 As (4 at 2.94 and 2 at 2.95 Å) [YAs₆ octahedron]", "Y2": "6 As at 2.86 Å [YAs₆ octahedron]", "Sc": "6 As (2 at 2.82 and 4 at 2.83 Å) [ScAs₆ octahedron]", "As1": "2 Sc at 2.83 Å, 3 Y (1 at 2.86 and 2 at 2.94 Å) and 1 Ca at 2.91 Å", "As2": "1 Sc at 2.82 Å, 3 Y (2 at 2.86 and 1 at 2.95 Å) and 2 Ca at 2.92 Å"}, "lowest_mixture_of_other_formulas": [{"formula": "YAs", "space_group": "Fm-3m", "share_of_atoms": 0.5, "formation_energy_eV_per_atom": -1.816, "structure_is_from": "the Materials Project"}, {"formula": "CaAs", "space_group": "P-62m", "share_of_atoms": 0.25, "formation_energy_eV_per_atom": -1.288, "structure_is_from": "the Materials Project"}, {"formula": "ScAs", "space_group": "Fm-3m", "share_of_atoms": 0.25, "formation_energy_eV_per_atom": -1.593, "structure_is_from": "the Materials Project"}], "energy_above_that_mixture_meV_per_atom": 87}, "structure": {"cell": {"a": 7.03, "b": 4.078, "c": 7.103, "beta": 109.48}, "sites": [["Ca", "1a", 0, 0, 0], ["Y", "1e", 0.5, 0.5, 0], ["Y", "1g", 0.5, 0, 0.5], ["Sc", "1f", 0, 0.5, 0.5], ["As", "2m", 0.2418, 0, 0.7377], ["As", "2n", 0.2495, 0.5, 0.2608]], "relaxed_in": "r²SCAN", "before_relaxation": {"source": "a calculated one from the Alexandria database", "space_group": "P2/m", "cell": {"a": 7.052, "b": 4.08, "c": 7.126, "beta": 109.31}, "sites": [["Ca", "1a", 0, 0, 0], ["Y", "1e", 0.5, 0.5, 0], ["Y", "1g", 0.5, 0, 0.5], ["Sc", "1f", 0, 0.5, 0.5], ["As", "2m", 0.2413, 0, 0.7376], ["As", "2n", 0.2491, 0.5, 0.2608]]}}, "notes_on_the_results": {"notes": ["Through its 6 As, Ca shares edges with 2 Ca, 6 Y and 4 Sc, and corners with 6 Y. Through its 6 As, Y1 shares edges with 4 Ca, 6 Y and 2 Sc, and corners with 6 Sc. Through its 6 As, Y2 shares edges with 2 Ca, 6 Y and 4 Sc, and corners with 6 Ca. Through its 6 As, Sc shares edges with 4 Ca, 6 Y and 2 Sc, and corners with 6 Y.", "The formation energy is relative to fcc Ca, hcp Y (ferromagnetic in r²SCAN, unlike the real metal; the moments lower that metal by about 40 meV per Y atom), hcp Sc (ferromagnetic in r²SCAN, unlike the real metal; the moments lower that metal by about 40 meV per Sc atom) and black As (not its usual form).", "No lower state came from starting with parallel spins."]}, "run_times": {"relaxation_and_ground_state": ["The learned potential PET-MAD, first guess at the structure, which DFT may not use (8 atoms): 11 s on 4 vCPUs (AMD EPYC).", "r²SCAN single point, 4 runs (8 atoms): from 15 s (54 k-points, spin-polarised) to 27 s (168 k-points, spin-polarised, light settings) on 4 vCPUs (Intel Xeon), summing to 84 s.", "r²SCAN single point (8 atoms, 432 k-points): 16 s on 16 vCPUs (Intel Xeon).", "r²SCAN relaxation (8 atoms, 224 k-points, 4 steps): 13 s on 16 vCPUs (Intel Xeon).", "r²SCAN single point with band energies (8 atoms, 240 k-points, bands at 298 k-points): 10 s on 16 vCPUs (Intel Xeon).", "Together these used 17 vCPU-minutes."]}}